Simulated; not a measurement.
{"title": "On bare Cu₂O(111), NbCl₅ converts the oxide: one Cu atom leaves with Cl ligands, and the rest of the reagent stays", "sort": "conversion", "process": "A model of a step in thermal atomic layer etching. Materials and reagents are varied systematically, so this pair needn't be a known or workable etch.", "surface": "bare Cu₂O(111). The reacting atom is one of the top Cu atoms, chosen for its low coordination. It starts with 1 O as neighbours.", "notation": "Each energy is that of its equation's right side less the left, so it's negative where energy is released. What isn't in square brackets is a gas.", "series": [{"series": "On oxides, NbCl₅ converts the oxide: a metal atom leaves with Cl ligands, and the rest of the reagent stays", "what_changes": "the surface", "here": "bare Cu₂O(111)"}, {"series": "On bare Cu₂O(111), a reagent converts the oxide: one Cu atom leaves with Cl ligands, and the rest of the reagent stays", "what_changes": "the reagent", "here": "NbCl₅"}], "method": {"slab": "The slab was cut from the bulk crystal, with 4 trilayers, of which the lowest 2 are held. Its back is bare and relaxed. A search with a learned potential then led to a lower form of its top, which DFT confirmed and relaxed. For this record DFT relaxed all but the 48 held atoms of the slab's 96 (Cu₆₄O₃₂), in a periodic cell of 11.96 by 11.96 Å at 120° (1.24 nm²) that is 27.5 Å high.", "dft": "Plane-wave PAW DFT in our DFT code, with a cutoff of 570 eV (around which the plane waves fade out), the Γ point alone, Gaussian smearing of 0.02 eV and a dipole correction. Each gas is one molecule in a box, at the same cutoff. Structures were converged on r²SCAN+rVV10's own forces, to 0.03 eV/Å unless a doubt says otherwise, by our optimiser, in which a learned potential only chooses the next point. Each energy is then a single point with a search for lower electronic states, magnetic ones included. The values in HSE06-D3(BJ), rev-vdW-DF2 and RPBE are such single points on r²SCAN+rVV10's structures, and not those methods' own minima or saddles. RPBE has no dispersion term, so can put a state that dispersion binds, as it does a large adsorbed molecule, far too high.", "search": "Each changed surface was searched with the potential PET-MAD-S 1.6, learned from r²SCAN without spin, with D3(BJ) added, in 816 relaxations from random starts, short hot dynamics, ligands placed anew and hops of anions. Only forms in which every ligand is whole and bonded to some metal atom or the new centre, and no other metal atom has moved by over 1.6 Å, were counted. Those counts include a deeper search, from new starts and with more moves of anions, for the surface with 1 Nb in place of its Cu atom, and 4 Cl adsorbed. Molecules' shapes and spins were searched with the learned potential OrbMol-v2. DFT relaxed the lowest one or few of each, and its own lowest is given. A lower form may exist."}, "known_errors": ["This sort of step hasn't been checked against measurements on surfaces.", "A search with twice the effort and another seed led DFT to a form of one of the changed surfaces over 0.1 eV lower in 11 of 46 repeated cases (by up to 1.33 eV). Those repeats were made without any deeper search. On halides, slabs with 1.5 to 2.1 times the atoms changed 12 cases' energies by 0.076 eV on average (2.1% of their mean size), and by at most 0.22. VASP, on the same structures and where it found the same total moments, changed 26 cases' energies by 0.035 eV on average (1.3% of their mean size), and by at most 0.18. A finer k-mesh changed 24 cases' energies by 0.007 eV on average (0.2% of their mean size), and by at most 0.08.", "With two or more ligands on the atom, one search alone can miss a far lower form. ", "Molecules and crystals passed our check of the changes between like cases, against measured or tabulated enthalpies, which include the vibrations that these energies lack. r²SCAN+rVV10's mean errors, with their shares of the enthalpies' mean size, were 0.17 eV (5%) for 19 sublimations of halides, 0.10 eV (9%) for 13 gaseous dimers and adducts, 0.31 eV (33%) for 9 gas reactions that each exchange two to four F for Cl (half of it from InF₃ alone) and 0.33 eV (35%) for 4 reactions that form gaseous acetylacetonates. In the first two groups its values mostly lie above the enthalpies. On r²SCAN+rVV10's structures the four shares were 4, 8, 50 and 52% in HSE06-D3(BJ); 11, 10, 39 and 46% in rev-vdW-DF2; 43, 42, 41 and 53% in RPBE; 4, 5, 35 and 24% in ωB97M-V.", "Energies are electronic ones, extrapolated to no smearing, with no zero-point, thermal or entropy terms and no spin–orbit coupling. They hold for this slab and coverage, and the slab's size wasn't varied for this case.", "These are differences between minima. No barrier was calculated, nor any decomposition of the ligands, and each gas is the one written molecule, though some would condense or form larger ones.", "A conversion counts from the free reagent and the bare surface, so it includes the binding of all that stays. The merely adsorbed reagent may lie far lower, so a negative value doesn't show that the oxide is etched."], "doubts": ["This is the stoichiometric face, whose singly bonded Cu atoms move easily. A face without them may be more stable, and wasn't tried.", "Some of these results are doubtful; see the notes after them."], "values": [{"quantity": "energy of the conversion", "definition": "[the starting surface] + NbCl₅ → [the surface with 1 Nb in place of its Cu atom, and 4 Cl adsorbed] + CuCl", "eV": {"r²SCAN+rVV10": -2.57, "HSE06-D3(BJ)": -2.66, "rev-vdW-DF2": -2.19, "RPBE": -1.45}, "agreement": "The 3 methods with dispersion agree on the sign, and span 0.47 eV, or 18% of r²SCAN+rVV10's value. RPBE, without dispersion, has the same sign as r²SCAN+rVV10."}], "notes": ["In the search for the surface with 1 Nb in place of its Cu atom, and 4 Cl adsorbed, DFT met a form 0.22 eV lower in which the surface rebuilt itself. That form was passed over, so the state may be metastable.", "For the surface with 1 Nb in place of its Cu atom, and 4 Cl adsorbed, a form whose total moment is 2 μB smaller lies only 0.04 eV higher in r²SCAN+rVV10. The other methods didn't calculate it.", "In the converted surface, 1 of the surface's own O has changed site. That state's energy includes this, on which the methods can differ much.", "HSE06-D3(BJ)'s values are less sure, since the program warned of the surface with 1 Nb in place of its Cu atom, and 4 Cl adsorbed (unconfirmed state).", "rev-vdW-DF2's values are less sure, since the program warned of the surface with 1 Nb in place of its Cu atom, and 4 Cl adsorbed (unconfirmed state).", "RPBE's values are less sure, since the program warned of the surface with 1 Nb in place of its Cu atom, and 4 Cl adsorbed (unconfirmed state)."], "states": {"about": "All of these are r²SCAN+rVV10's, unless a key names another method. An atom's number is its place in the cell, and a bonded neighbour is any atom within about 1.3 times the sum of the covalent radii. Atoms' moments are Hirshfeld's. A slab's gap and edges are those of the whole thin slab at its k-points, surface states and underside included, so they aren't the material's own. Where a molecule has no bound empty level, its LUMO is a state of its box. The dipole is the whole cell's, and is positive where its positive end is on top. Numbers differ from state to state. Positions are those of the reacting atom, its ligands and their bonded neighbours, or of the atoms around a vacancy, with the vacuum along +z.", "each": [{"state": "the starting surface", "formula": "Cu₆₄O₃₂", "bonded_neighbours_Å": {"Cu80": "O72 1.89, Cu81 2.40, Cu87 2.43, Cu61 2.48, Cu90 2.52"}, "bonds_that_tie_it_to_the_surface_Å": {"Cu80": [1.89]}, "bader_charges_e": {"Cu80": 0.33}, "gap_eV": {"r²SCAN+rVV10": 0.86, "HSE06-D3(BJ)": 2.01}, "band_edges_from_the_vacuum_eV": {"r²SCAN+rVV10": {"highest_filled": -5.03, "lowest_empty": -4.17}, "HSE06-D3(BJ)": {"highest_filled": -5.62, "lowest_empty": -3.61}}, "dipole_e_Å": 0.13, "positions_Å": "Cu61 1.25 4.76 11.30; O72 2.68 5.70 12.08; Cu80 2.26 4.59 13.55; Cu81 1.13 2.50 13.93; Cu87 3.98 2.90 13.88; Cu90 -0.21 4.98 13.88"}, {"state": "NbCl₅", "formula": "NbCl₅", "bonded_neighbours_Å": {"Nb1": "Cl6 2.27, Cl4 2.27, Cl5 2.27, Cl2 2.32, Cl3 2.32"}, "bader_charges_e": {"Nb1": 2.41, "Cl6": -0.47}}, {"state": "the surface with 1 Nb in place of its Cu atom, and 4 Cl adsorbed", "formula": "Cu₆₃NbO₃₂Cl₄", "other_starts_relaxed_by_dft_lie_higher_by_eV": [0.0, 0.04, 0.06], "bonded_neighbours_Å": {"Nb96": "O92 1.78, O94 1.84, O72 2.14, O95 2.19, O76 2.35, Cl100 2.45"}, "bonds_that_tie_it_to_the_surface_Å": {"Nb96": [1.78, 1.84, 2.14, 2.19, 2.35]}, "ligands'_bonds_to_metal_atoms_Å": ["Cl: Cl97–Cu79 2.08, Cl97–Cu86 2.48", "Cl: Cl98–Cu78 2.11, Cl98–Cu82 2.67, Cl98–Cu91 2.39", "Cl: Cl99–Cu77 2.12, Cl99–Cu83 2.20", "Cl: Cl100–Cu83 2.34, Cl100–Nb96 2.45"], "bader_charges_e": {"Nb96": 2.68, "Cl97": -0.51, "Cl98": -0.5, "Cl99": -0.5, "Cl100": -0.61, "sum over the ligands": -2.12}, "moments_muB": {"cell": 2.0, "Cu57": 0.18, "Cu88": 0.13, "Cu65": 0.12, "O93": 0.12}, "gap_eV": {"r²SCAN+rVV10": 0.09, "HSE06-D3(BJ)": 0.6}, "band_edges_from_the_vacuum_eV": {"HSE06-D3(BJ)": {"highest_filled": -6.55, "lowest_empty": -5.94}}, "dipole_e_Å": -0.51, "positions_Å": "O72 2.86 5.70 12.25; O76 5.33 6.96 13.46; Cu77 5.63 11.01 13.83; Cu78 8.58 5.04 13.67; Cu79 5.69 0.71 13.72; Cu82 7.13 2.85 13.61; Cu83 4.38 9.04 15.04; Cu86 4.53 2.92 13.84; Cu91 6.07 5.09 13.87; O92 1.55 5.81 14.61; O94 4.18 4.72 14.43; O95 2.88 8.40 13.82; Nb96 3.23 6.29 14.28; Cl97 5.57 1.55 15.63; Cl98 7.72 4.60 15.54; Cl99 5.50 10.71 15.92; Cl100 4.02 7.19 16.42"}, {"state": "CuCl", "formula": "CuCl", "bonded_neighbours_Å": {"Cu1": "Cl2 2.02"}, "bader_charges_e": {"Cu1": 0.53, "Cl2": -0.53}, "homo_lumo_gap_eV": {"r²SCAN+rVV10": 2.47, "HSE06-D3(BJ)": 3.8}, "positions_Å": "Cu1 7.72 8.76 8.61; Cl2 8.28 7.24 7.40"}]}, "notes_on_the_results": {"doubts": ["In the surface with 1 Nb in place of its Cu atom, and 4 Cl adsorbed the gap has closed, or nearly, so electrons have probably moved in a way that this functional and cell describe poorly."]}, "run_times": ["r²SCAN+rVV10 relaxation in our DFT code, with the learned potential PET-MAD choosing the steps, 13 runs (96 to 100 atoms): 71 to 498 s each on 16 vCPUs (AMD EPYC, Intel Xeon).", "r²SCAN+rVV10 single point in our DFT code, with a search for lower electronic states, 13 runs (96 to 100 atoms): 129 to 1,412 s each on 16 vCPUs (AMD EPYC, AMD EPYC 9755, Intel Xeon, Intel Xeon 6975P-C).", "search for low forms with the learned potential PET-MAD and D3(BJ), 4 runs (96 to 100 atoms): 2,173 to 4,830 s each on 16 vCPUs (AMD EPYC, Intel Xeon).", "search for low forms with the learned potential PET-MAD and D3(BJ) (96 atoms): 1,733 s on 32 vCPUs (AMD EPYC).", "rev-vdW-DF2 single point in our DFT code, with a search for lower electronic states, 2 runs (96 to 100 atoms): 81 to 416 s each on 16 vCPUs (AMD EPYC, AMD EPYC 9755).", "RPBE single point in our DFT code, with a search for lower electronic states, 2 runs (96 to 100 atoms): 65 to 406 s each on 16 vCPUs (AMD EPYC, AMD EPYC 9755).", "HSE06-D3(BJ) single point in our DFT code, with a search for lower electronic states (96 atoms): 25 s on one H200.", "search for a molecule's low forms with the learned potential OrbMol-v2, 2 runs (2 to 6 atoms): 14 to 24 s each on 8 vCPUs (AMD EPYC).", "r²SCAN+rVV10 relaxation of a molecule in our DFT code, with the learned potential OrbMol-v2 choosing the steps, 2 runs (2 to 6 atoms): 15 to 29 s each on 16 vCPUs (AMD EPYC).", "r²SCAN+rVV10 single point of a molecule in our DFT code, with a search for lower electronic states, 2 runs (2 to 6 atoms): 54 to 67 s each on 8 vCPUs (AMD EPYC).", "rev-vdW-DF2 single point of a molecule in our DFT code, with a search for lower electronic states, 2 runs (2 to 6 atoms): 27 to 49 s each on 8 vCPUs (AMD EPYC).", "RPBE single point of a molecule in our DFT code, with a search for lower electronic states, 2 runs (2 to 6 atoms): 12 to 21 s each on 8 vCPUs (AMD EPYC).", "HSE06-D3(BJ) single point of a molecule in our DFT code, with a search for lower electronic states (6 atoms): 12 s on one H200.", "ωB97M-V single point of a molecule in our DFT code, with a search for lower electronic states (6 atoms): 22 s on one H200.", "HSE06-D3(BJ) single point in our DFT code, with a search for lower electronic states (100 atoms): 5,848 s on 16 vCPUs (AMD EPYC).", "HSE06-D3(BJ) single point of a molecule in our DFT code, with a search for lower electronic states (2 atoms): 31 s on 8 vCPUs (AMD EPYC).", "ωB97M-V single point of a molecule in our DFT code, with a search for lower electronic states (2 atoms): 79 s on 8 vCPUs (AMD EPYC)."]}